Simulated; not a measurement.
{"formula": "MgFe2O4", "space_group": "P4_122", "property": "magnetocrystalline anisotropy and orbital moments", "method": {"name": "r²SCAN with spin–orbit coupling, in the projected form, by second variation, without the spins' canting", "program": "dft", "known_error": "On insulators with first-row d³ or high-spin d⁵ ions in our tests, it missed the measured anisotropy by up to 0.35 meV per magnetic atom. On eight of those in the DFT code, second variation missed by up to 0.13 meV, which was half of that crystal's measured value, and gave the wrong sign for one with a tiny anisotropy. r²SCAN has no unique form for spins that can tilt. On 60 random magnets with small cells, in the DFT code but with older PAW data and coarser k-meshes, the spin–orbit part in its multicollinear form, which we trust less, differed from the projected form's by a median of 21%, and had the other sign for 6."}, "notes": ["The anisotropy is for 0 K, and includes the dipolar energy. We haven't tested the orbital moments against measurements.", "The remaining notes are on the crystal's structure and ground state.", "In our tests on oxides, the gap in r²SCAN with a U missed measured ones by 0.5 eV on average, and was about as often too wide as too narrow.", "r²SCAN+U can choose the wrong magnetic order, or give one to a crystal that really has none."], "caution": "Some of these results are doubtful; see the notes after them.", "values": {"anisotropy_constant_MJ_per_m3": 0.093, "anisotropy_energy_meV_per_magnetic_atom": 0.021, "easy_axis": "c", "direction_is_clear_of_the_known_error": false, "orbital_moments_μB": {"spins along c": {"Fe1": 0.016, "Fe2": 0.017}, "spins along a": {"Fe1": 0.016, "Fe2": 0.017}}}, "measured": ["Measured on MgFe2O4 (Fd-3m): magnetic anisotropy constant -0.0025 MJ/m³.", "Measured on MgFe2O4 (spinel, Fd-3m): magnetic anisotropy constant -0.0025 MJ/m³ (298 K, K1)."], "structure": {"cell": {"a": 5.926, "c": 8.375}, "sites": [["Mg", "4a", 0, 0.2476, 0], ["Fe", "4b", 0.5, 0.2443, 0], ["Fe", "4c", 0.2502, 0.2502, 0.375], ["O", "8d", 0.0137, 0.2563, 0.7525], ["O", "8d", 0.2556, 0.4891, 0.9913]], "relaxed_in": "r²SCAN+U (U = 2.5 eV on Fe)", "starting_structure": "a calculated one from the Open Quantum Materials Database"}, "ground_state": {"method": "r²SCAN+U", "program": "dft", "energy_above_hull_meV_per_atom": 0, "magnetic_order": "ferrimagnetic"}, "notes_on_the_results": {"notes": ["In the calculated order, spins are parallel out to 3.00 Å, and opposed in all of the Fe1–Fe2 pairs at 3.45 Å and in all at 3.47 Å. An element's sites are numbered as they come in the structure. The real crystal's pattern can be another.", "Spin–orbit coupling is added to the collinear state by second variation. In r²SCAN the spin moments within atomic spheres are Fe1 3.81, Fe2 −3.64, O1 −0.04, O2 0.04 μB. This calculation leaves out the U, so its moments and gap differ from the ground state's. Without spin–orbit coupling, and on a rough k-mesh, the gap is about 1.5 eV.", "The easy axis comes out as c. Spins at right angles to it, along a, cost 0.0214 meV per magnetic atom more, so K = 0.093 MJ/m³. K is less than semilocal functionals usually miss by in an insulator, so which direction is easier isn't settled.", "In meV per magnetic atom, the energy along a less that along c is made of +0.0060 from spin–orbit coupling in second variation and +0.0154 from the dipolar fields between the atoms (without a sample's shape). Half the change in each element's spin–orbit energy is Mg −0.0002, Fe +0.0040, O +0.0019. That splits what two elements cause together equally between them, and would add up to the first part if second order were exact.", "Orbital moments are means over a site's atoms, projected on orthogonalised (Löwdin) atomic orbitals, in second variation, and positive where parallel to the atom's spin.", "The dipolar part is summed over the spin density of the run without spin–orbit coupling. It leaves out each atom's field on itself, taking an atom to be all the points that lie nearest to it. With touching spheres as the atoms, it would be +0.0157 meV per magnetic atom, in place of +0.0154.", "In its projected form, r²SCAN sees the spin density only along the direction that is being tested, so a tilt of the spins away from that direction has no exchange field. Symmetry lets the spins cant when they lie along some of these directions. The projected form leaves out the energy of that canting, which can exceed the whole anisotropy, and reverse its sign. Second variation in the multicollinear form, which includes canting but can also give an ion a false anisotropy, above all one of spin ½, would make the whole energy along a less that along c +0.0260 meV per magnetic atom, in place of +0.0214.", "The finest k-mesh has 256 points, with a smearing of 0.05 eV. The directions are compared by their free energies at that smearing. The PAW data and the cutoff, of 594 eV, are the defaults of the DFT code."]}, "run_times": {"this_property": ["r²SCAN single point (28 atoms, 32 k-points, spin-polarised): 16 s on 4 vCPUs (Intel Xeon).", "NumPy and SciPy, dipolar sum over the spin density: 19 s on 4 vCPUs (Intel Xeon).", "r²SCAN single point with force-theorem magnetic anisotropy, continued from the converged state, 3 runs (28 atoms, 32 k-points, spin-polarised): from 52 s to 4.1 min (256-point k-mesh for the non-self-consistent bands) on 4 vCPUs (Intel Xeon), summing to 7.6 min.", "Together these used 33 vCPU-minutes."]}}